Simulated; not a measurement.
{"formula": "SrPd2Sb2", "space_group": "P4/nmm", "property": "phonon-limited electrical resistivity", "method": {"name": "An attempt at harmonic phonons and their coupling to the electrons by linear response in r²SCAN, without spin–orbit coupling, and then at the Boltzmann equation, whose result our own script scales to the converged plasma energy", "program": "dft", "known_error": "In our tests, several metals that have been made had an imaginary phonon in PBEsol, and of the 48 that didn't, three had one in r²SCAN."}, "notes": ["The DFT code relaxed the crystal again in r²SCAN, where its volume is the same. Linear response gave its harmonic phonons and their coupling to the electrons, on a mesh that stands for a supercell 13 Å wide. The electrons' smearing of 0.4 eV, with which the phonons were calculated, can hide a weak charge-density wave. For the sums over the Fermi surface, the phonons and their coupling were interpolated onto a much denser mesh.", "Spin fluctuations are left out, and if they are strong here they would add to the resistivity."], "caution": "Some of these results are doubtful; see the notes after them.", "structure": {"origin_choice": 2, "cell": {"a": 4.667, "c": 10.771}, "sites": [["Sr", "2c", 0.25, 0.25, 0.2407], ["Pd", "2a", 0.75, 0.25, 0], ["Pd", "2c", 0.25, 0.25, 0.6279], ["Sb", "2b", 0.75, 0.25, 0.5], ["Sb", "2c", 0.25, 0.25, 0.8735]], "relaxed_in": "r²SCAN", "starting_structure": "a calculated one from the Materials Project"}, "values": {"resistivity_300K_microohm_cm": null}, "ground_state": {"method": "r²SCAN", "program": "dft", "energy_above_hull_meV_per_atom": 0, "magnetic_order": "none"}, "notes_on_the_results": {"notes": ["No value is given. Its phonons are real at the calculated wavevectors but come out imaginary between them, as they do in a crystal that is nearly unstable, or on a mesh that is too coarse. One such is 1.0i meV, which may be a real instability or the interpolation's fault. There were 2 runs, in which the phonons' mesh, the k-points and the Fermi surface's mesh stood for supercells of the following widths. At 13, 40 and 106 Å, some phonons came out imaginary between the calculated wavevectors, and λ was 0.65. At 17, 34 and 102 Å, some phonons came out imaginary between the calculated wavevectors. No larger mesh was tried, by our limits on a calculation's memory and time. The last run that gave numbers is the one at 13, 40 and 106 Å.", "The run's numbers follow all the same. They may be far off.", "By the Boltzmann equation, phonons give a perfect crystal 40.8 μΩ cm at 300 K, as the inverse of its mean conductivity. It is 31.6 in the plane of a and b, and 98.4 along c.", "Carriers, in r²SCAN: a plasma energy of 4.00 eV, 0.44 states per eV per atom at the Fermi level, and a root mean square speed of 0.57 × 10⁶ m/s. The plasma energy is a root mean square over directions. It is 4.58 in the plane of a and b, and 2.46 along c.", "Scattering: λ = 0.65, and λ_tr = 0.59 with each collision counted by how much it turns the current. Half of λ_tr comes from phonons under 7.7 meV. The lifetime, by Drude's formula, is 7.48 fs.", "In μΩ cm, the resistivity is 1207 λ_tr over the square of the plasma energy in eV, times 0.99 for how fully 300 K excites the phonons, and times 0.94 for the rest: the current favours the states that scatter least, and the bands change within kT of the Fermi level. With only the temperature and the phonons' excitation changed, as in Ziman's formula, it rises by 0.343% per K at 300 K, and falls to 8.77 μΩ cm at 77 K, where that formula errs high. Half of the resistivity at 77 K comes from phonons under 6.7 meV.", "The mean free path, weighted by the current, is 5.57 nm. A square wire 8 nm wide along a, the best of three directions at right angles, would have 47.4 μΩ cm, if its walls scatter every electron diffusely. Wires in other directions may differ: in our two tests on cubic metals, they gave up to 7% more in NiAl, and about twice as much in ReO₃.", "By Drude's formula, the resistivity is scaled from the plasma energy on the Fermi surface's mesh to the converged one. The mean free path isn't scaled, and its change with the mesh isn't given. With an eighth of the points on the mesh for the Fermi surface, the resistivity comes out within 1%, and the wire's differs by under 1%. The full mesh's density of states is within 3% of the converged one. These numbers are from the run at 13, 40 and 106 Å. At q = (0, 0, 0.5), q = (0.5, 0, 0.5) and q = (0.5, 0.5, 0.5) in the reciprocal axes of the cell that is given, where a distortion would double the primitive cell, the phonons are merely interpolated, so an instability there could be missed. The usual correction of the interpolated phonons, from a finer mesh of k-points, couldn't be had, so they are interpolated plainly, which can put λ a fifth or more off."]}, "run_times": {"this_property": ["r²SCAN single point, 2 runs (10 atoms): 7 s (75 k-points) and 21 s (384 k-points) on 4 vCPUs (Intel Xeon).", "r²SCAN relaxation (10 atoms, 192 k-points, 2 steps): 8 s on 16 vCPUs (Intel Xeon).", "r²SCAN DFPT electron–phonon coupling with its ground state, Boltzmann resistivity and Eliashberg equations (10 atoms, 216 k-points, 8-point q-mesh, 4,096-point fine k- and q-mesh): 21 min on 60 vCPUs (Intel Xeon).", "r²SCAN DFPT electron–phonon coupling with its ground state, Boltzmann resistivity and Eliashberg equations, completed despite an imaginary phonon (10 atoms, 128 k-points, 16-point q-mesh, 3,456-point fine k- and q-mesh): 15 min on 60 vCPUs (Intel Xeon).", "Together these used 37 vCPU-hours."]}}